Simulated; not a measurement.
{"formula": "Y2Bi2O7", "space_group": "Cm", "property": "Pockels effect", "method": {"name": "r²SCAN perturbation theory for χ⁽²⁾, the Raman tensors, the Born charges and the vibrations at Γ, in a clamped cell at 0 K and at low optical frequency", "program": "The DFT code, with our own scripts for combining those by Veithen, Gonze and Ghosez's formula", "known_error": "The error of these figures isn't known, since our tests against measurement counted no such run."}, "notes": ["Where a cation has a lone pair, as Pb, Bi and Sn can, r²SCAN can greatly overstate the polar distortion, as it did in PbTiO₃ and Sn₂P₂S₆.", "The values leave out spin–orbit coupling.", "The remaining notes are on the crystal's structure and ground state.", "The gap in r²SCAN is typically 20 to 30% too narrow, by our tests."], "caution": "The crystal's structure or ground state is in some doubt; see the notes after the results.", "structure": {"cell": {"a": 7.387, "b": 8.129, "c": 5.318, "beta": 96.14}, "sites": [["Y", "4b", 0, 0.2359, 0], ["Bi", "2a", 0.2248, 0, 0.5027], ["Bi", "2a", 0.7373, 0, 0.5279], ["O", "2a", 0.0187, 0, 0.7469], ["O", "2a", 0.4362, 0, 0.7855], ["O", "2a", 0.9793, 0, 0.25], ["O", "4b", 0.2319, 0.2996, 0.7819], ["O", "4b", 0.2924, 0.1912, 0.278]], "relaxed_in": "r²SCAN", "starting_structure": "a calculated one from the Alexandria database"}, "values": {"largest_r_pm_per_V": null, "largest_n3r_pm_per_V": null, "largest_n3r_over_the_permittivity_along_the_field_pm_per_V": null}, "ground_state": {"method": "r²SCAN", "program": "dft", "energy_above_hull_meV_per_atom": 79, "magnetic_order": "none"}, "notes_on_the_results": {"notes": ["This run failed a check, so its figures are only in these notes, as calculated, and aren't given as values. The clamped permittivity, which follows the same vibrations, rests on a polar vibration so soft, at 31 cm⁻¹, that a small error in the forces would change it by more than a fifth. That vibration's kinetic energy is 57% Bi and 41% O. The polar vibrations' springs are so weak, above all that of the one at 31 cm⁻¹, that an error of 0.06 eV/Å² in the force constants could change the result by more than a quarter.", "The electrons' response keeps r²SCAN's own gap, which is about 1.9 eV on its k-mesh, though a mesh can miss the band edges. The cell is clamped, as above its acoustic resonances, so the part that a piezoelectric strain adds is left out.", "r in pm/V, with its electrons' and its ions' parts in brackets, and x along a, y along b and z normal to both: r₄₂ = −20.4 (+0.53, −21.0), r₂₁ = −7.64 (−1.21, −6.43), r₃₁ = −7.35 (−1.19, −6.17), r₆₂ = −5.04 (−1.08, −3.96), r₁₃ = −3.31 (+0.29, −3.60), r₃₃ = −3.11 (+0.32, −3.43), and the other independent entries are smaller.", "The largest coefficient for any polarisation of the light and direction of the field is 22.2 pm/V, for light polarised at θ = 46° from z and φ = 78° from x, and a field at θ = 88° from z and φ = 71° from x. The clamped permittivity along that field is 64.1.", "Of that coefficient, taken as positive, the electrons give +0.08 pm/V and the ions +22.2. The ions' largest part comes from the vibration at 31 cm⁻¹ (+21.4 pm/V, with its kinetic energy 57% on Bi and 41% on O). An assumed error of 0.06 eV/Å² in the force constants could change the largest r by about 10.6 pm/V.", "The electrons' refractive index n at low frequency is 2.187 for light polarised along b; 2.255 at θ = 27° from z and φ = 0° from x; 2.320 at θ = 63° from z and φ = 180° from x (x lies along a, and z is normal to a and b). A field E changes the refractive index n by −n³rE/2.", "The product n³r reaches 244 pm/V, for about the same light and field as r.", "The ratio of n³r to the clamped permittivity along the field reaches 6.62 pm/V, for light polarised at θ = 35° from z and φ = 81° from x, and a field at θ = 55° from z and φ = 20° from x. There n is 2.237, the clamped permittivity is 20.3, and r is 12.0 pm/V, of which the electrons give +0.64 pm/V and the ions +11.4. The ions' largest parts come from the vibrations at 31 cm⁻¹ (+5.91 pm/V, with its kinetic energy 57% on Bi and 41% on O) and 260 cm⁻¹ (+2.27 pm/V, with 70% on O and 28% on Y). An assumed error of 0.06 eV/Å² in the force constants could change the r in the largest n³r over the permittivity by about 3.04 pm/V.", "The remaining notes are on the crystal's structure and ground state.", "In a separate calculation of its elastic constants at 0 K, a strain lowered the structure's energy, so it came out mechanically unstable. These values are for it undistorted."]}, "run_times": {"this_property": ["r²SCAN DFPT Raman tensors and χ⁽²⁾ with their ground state (11 atoms, 5×5×5 k-mesh, further k-points of its own for the field's response): 71 s on 16 vCPUs (AMD EPYC).", "r²SCAN DFPT Γ-point phonons, permittivity and Born charges with their ground state (11 atoms, 96 k-points, further k-points of its own for the field's response): 37 s on 16 vCPUs (AMD EPYC).", "r²SCAN DFPT Γ-point phonons with their ground state (11 atoms, 392 k-points): 87 s on 16 vCPUs (AMD EPYC).", "Together these used 52 vCPU-minutes."]}}